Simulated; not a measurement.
{"formula": "PtSeS", "space_group": "C2/m", "property": "phonon spectrum", "method": {"name": "harmonic phonons by finite displacements in r²SCAN+rVV10", "program": "The DFT code for the forces and phonopy 4.13 for the interpolation, with our own scripts for the force constants and sums", "known_error": "In our tests of r²SCAN on insulators without moments, the highest optical frequency at Γ, without any longitudinal shift, was typically 1.3% from the measured one (91 crystals) and the entropy at 298 K 1.2% (62), with nine in ten within about 6 and 4%, but one soft polar mode was 30% too low."}, "notes": ["The force constants are from frozen waves at 6 distinct wavevectors, on a superlattice that is at least 7 Å across.", "The LO–TO splitting is from Born charges and ε∞ found by perturbation theory with r²SCAN.", "The sums over the modes are given whether or not the crystal survives to each temperature, and leave out anharmonicity and thermal expansion.", "An instability between the calculated wavevectors could be missed, as could a weak one to a uniform strain.", "The Debye temperature is that of a Debye spectrum with the same mean frequency, and can lie far from the usual one, which rests on the sound waves.", "The dispersion's lines are in the reciprocal axes of the conventional cell, and run from Γ up to the wave that doubles the primitive cell. A point with * is interpolated, which is least sure for the lowest branches, and can make a real mode imaginary. At ζ = 0 the longitudinal modes have their shift for that direction. On a superlattice under 10 Å across, a low mode with * can be off by half or more, as one was in our test of HfVGe. Here the interpolation may well make the lowest modes too soft.", "Wavevectors q are in the reciprocal axes of the conventional cell.", "The values leave out spin–orbit coupling."], "caution": "Some of these results are doubtful; see the notes after them.", "values": {"has_imaginary_modes": false, "highest_frequency_cm-1": 348, "optical_frequencies_at_gamma_cm-1": [100, 115, 176, 180, 184, 196, 218, 224, 227, 288, 305, 308, 322, 330, 337], "frequencies_at_zone_boundary_cm-1": {"q = (1, 0, 0)": [18, 20, 39, 93, 117, 175, 182, 182, 196, 219, 225, 228, 287, 303, 310, 325, 329, 338], "q = (1, 0, 1/2)": [47, 53, 71, 76, 112, 114, 185, 205, 211, 213, 221, 224, 293, 295, 304, 310, 345, 348], "q = (0, 0, 1/2)": [48, 52, 67, 76, 114, 115, 186, 206, 208, 216, 220, 224, 294, 295, 305, 310, 345, 347], "q = (1/2, 1/2, 0)": [82, 84, 131, 136, 143, 173, 186, 197, 208, 210, 213, 221, 282, 303, 305, 308, 340, 342], "q = (1/2, 1/2, 1/2)": [90, 100, 111, 122, 172, 172, 182, 187, 195, 212, 220, 225, 273, 315, 318, 321, 326, 330]}, "dispersion_cm-1": {"(ζ, 0, 0)": {"ζ = 0": [0, 0, 0, 101, 115, 176, 180, 184, 196, 218, 224, 227, 288, 305, 308, 322, 330, 337], "ζ = 1/4*": [7, 8, 15, 99, 116, 176, 180, 184, 196, 219, 224, 227, 288, 304, 308, 322, 330, 337], "ζ = 1/2*": [13, 14, 28, 97, 116, 175, 180, 183, 196, 219, 224, 227, 287, 304, 309, 324, 330, 338], "ζ = 3/4*": [17, 19, 36, 94, 117, 175, 181, 182, 196, 219, 225, 227, 287, 303, 310, 324, 329, 338], "ζ = 1": [18, 20, 39, 93, 117, 175, 182, 182, 196, 219, 225, 228, 287, 303, 310, 325, 329, 338]}, "(0, ζ, 0)": {"ζ = 0": [0, 0, 0, 100, 116, 176, 180, 184, 196, 218, 226, 227, 288, 305, 314, 322, 330, 337], "ζ = 1/4*": [40, 73, 105, 108, 153, 168, 180, 185, 191, 215, 225, 227, 289, 307, 308, 322, 327, 337], "ζ = 1/2*": [82, 85, 131, 136, 143, 173, 186, 197, 208, 210, 212, 221, 282, 304, 305, 308, 340, 343], "ζ = 3/4*": [48, 77, 102, 107, 154, 167, 182, 187, 189, 216, 224, 227, 290, 306, 309, 321, 326, 338], "ζ = 1": [18, 20, 39, 93, 117, 175, 182, 182, 196, 219, 225, 228, 287, 303, 310, 325, 329, 338]}, "(0, 0, ζ)": {"ζ = 0": [0, 0, 0, 100, 115, 176, 180, 184, 196, 221, 224, 229, 288, 305, 308, 322, 335, 337], "ζ = 1/8*": [2, 18, 29, 96, 112, 172, 177, 190, 197, 220, 223, 228, 288, 303, 307, 319, 337, 339], "ζ = 1/4*": [14, 36, 57, 86, 102, 158, 181, 197, 201, 219, 222, 227, 290, 300, 306, 314, 341, 344], "ζ = 3/8*": [31, 54, 69, 87, 88, 139, 184, 203, 205, 218, 220, 225, 293, 297, 305, 311, 344, 346], "ζ = 1/2": [48, 52, 67, 76, 114, 115, 186, 206, 208, 216, 220, 224, 294, 295, 305, 310, 345, 347]}}, "density_of_states": {"bin_width_cm-1": 20, "percent_of_modes": [0, 2, 3, 4, 7, 5, 4, 3, 7, 13, 8, 10, 0, 1, 6, 14, 10, 2]}, "mean_frequency_cm-1": 209, "mean_frequency_by_element_cm-1": {"Pt": 151, "Se": 177, "S": 297}, "debye_temperature_of_the_mean_frequency_K": 400, "widest_gap_cm-1": 44, "branch_groups": [{"branches": 12, "range_cm-1": [0, 229], "kinetic_energy_percent": {"Se": 50, "Pt": 46}}, {"branches": 6, "range_cm-1": [273, 348], "kinetic_energy_percent": {"S": 91}}], "zero_point_energy_meV_per_atom": 38.8, "vibrational_free_energy_meV_per_atom": {"50 K": 38, "100 K": 35, "200 K": 20, "298 K": -6, "600 K": -126, "1000 K": -344}, "vibrational_entropy_J_per_K_mol_atoms": {"50 K": 2.8, "100 K": 8.9, "200 K": 20.6, "298 K": 29.2, "600 K": 45.8, "1000 K": 58.3}, "isochoric_heat_capacity_J_per_K_mol_atoms": {"50 K": 5.2, "100 K": 12.9, "200 K": 20.3, "298 K": 22.7, "600 K": 24.3, "1000 K": 24.7}, "isochoric_specific_heat_at_298_K_J_per_g_K": 0.222, "mean_on_site_force_constant_N_per_m": {"Pt": 329, "Se": 158, "S": 174}, "rms_displacement_along_one_axis_at_298_K_Å": null, "rms_displacement_along_one_axis_at_0_K_Å": {"Pt": 0.029, "Se": 0.038, "S": 0.046}, "rms_displacement_by_axis_at_298_K_Å": null}, "structure": {"cell": {"a": 11.55, "b": 3.601, "c": 6.246, "beta": 99.29}, "sites": [["Pt", "2a", 0, 0, 0], ["Pt", "2d", 0, 0.5, 0.5], ["Se", "4i", 0.1222, 0, 0.3709], ["S", "4i", 0.3965, 0, 0.1375]], "relaxed_in": "r²SCAN+rVV10", "starting_structure": "a calculated one from the Alexandria database"}, "ground_state": {"method": "r²SCAN+rVV10", "program": "dft", "energy_above_hull_meV_per_atom": 15, "magnetic_order": "none"}, "notes_on_the_results": {"notes": ["The optical frequencies at Γ are without the shift of the longitudinal modes, which takes none above the highest.", "The zone's boundary is listed only where a wave doubles the cell. The softest mode there has 65% of its kinetic energy on Pt, 25% on Se and 11% on S, and moves the atoms mostly along b.", "In the interpolation, a few waves near zero frequency give 18% of the atoms' mass-weighted mean square displacement when warm. So the displacements at 298 K are unsettled and may be far off, and those at 0 K and the sums at 50 to 200 K are less sure than the rest.", "The displacements at 0 K are rough, since they rest on long waves that slide layers, chains or molecules past one another.", "The remaining notes are on the crystal's structure and ground state.", "At its size, the gap in r²SCAN+rVV10 is typically 20 to 40% too narrow, by our tests, and can be under half the real one."]}, "run_times": {"this_property": ["r²SCAN+rVV10 single point (6 atoms, 480 k-points): 22 s on 4 vCPUs (AMD EPYC).", "r²SCAN+rVV10 single point, 57 runs: from 9 s (6 atoms, 480 k-points) to 27 s (12 atoms, 240 k-points) on 16 vCPUs (AMD EPYC), summing to 19 min.", "r²SCAN DFPT permittivity and Born charges with their ground state (6 atoms, 200 k-points, 1,372-point k-mesh for the density and further k-points of its own for the field's response): 48 s on 16 vCPUs (AMD EPYC).", "phonopy, phonon spectrum and thermal properties from given force constants (6 atoms): 2 s on 4 vCPUs (Intel Xeon).", "phonopy, phonon density of states from given force constants (6 atoms): 1 s on 4 vCPUs (Intel Xeon).", "phonopy, phonon dispersion from given force constants (6 atoms): 1 s on 4 vCPUs (Intel Xeon).", "Together these used 5.3 vCPU-hours."]}}